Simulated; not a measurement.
{"formula": "Ti6ZnBi", "space_group": "P-6m2", "property": "orbital make-up of the electronic states", "method": {"name": "r²SCAN, with Löwdin's projections of the states", "program": "our DFT code", "known_error": "In our tests on 61 crystals, our DFT code and VASP agreed within 0.05 eV on a centre and 1 point on a share nine times in ten, but another choice of orbitals often changes a share by 10 to 60% of itself, and typically moves a centre by 0.1 eV, or by 0.3 for an early metal's d and 0.7 for a metal's p."}, "notes": ["Our DFT code projects the states on free atoms' orbitals, made orthogonal by Löwdin's method, and our own script averages over energy, so counts and shares are approximate.", "A shell's centre is the mean energy of the middle 80% of its filled states, over all its element's atoms, and its marks are the means around their 10% and 90% points. Its count includes its share of the bonds, so a formally empty shell has one too.", "In our tests against measurement (in arXiv:1505.05245 and arXiv:2007.11150), r²SCAN put the d states of Zn and Cd 1.6 to 3.2 eV too high.", "Energies are from the Fermi level, and states are counted down to −17 eV. A shell may have gaps between its marks, so its centre is a mean and needn't be a level. Weight in a distant band can pull a mark far out, and the centre too.", "Densities of states are of both spins, and are converged to about 5%, except beside narrow peaks and in dips. Those at the Fermi level are averaged over about 0.1 eV, so beside a steep edge they take in its tail.", "The rest of the states lies in shells that aren't named, such as most elements' outer s, or in no orbital, as between the atoms. Most metals' empty p shells aren't projected on, so their neighbours' counts and shares take in part of that weight.", "These states are calculated without spin–orbit coupling, which would split Bi 6p."], "caution": "The crystal's structure or ground state is in some doubt; see the notes after the results.", "structure": {"cell": {"a": 5.84, "c": 4.778}, "sites": [["Ti", "3j", 0.5053, 0.4947, 0], ["Ti", "3k", 0.8339, 0.1661, 0.5], ["Zn", "1a", 0, 0, 0], ["Bi", "1d", "1/3", "2/3", 0.5]], "relaxed_in": "r²SCAN", "starting_structure": "a calculated one from the Alexandria database"}, "values": {"filled_shells": {"Ti 3d": {"electrons_per_atom": 3.0, "centre_eV": -1.3, "lower_mark_eV": -3.5, "upper_mark_eV": -0.4}, "Zn 3d": {"electrons_per_atom": 9.9, "centre_eV": -6.94, "lower_mark_eV": -7.0, "upper_mark_eV": -6.9}, "Bi 6s": {"electrons_per_atom": 1.6, "centre_eV": -12.38, "lower_mark_eV": -12.6, "upper_mark_eV": -10.0}, "Bi 6p": {"electrons_per_atom": 3.8, "centre_eV": -4.19, "lower_mark_eV": -5.7, "upper_mark_eV": -2.1}}, "states_at_the_fermi_level_per_eV_per_atom": 0.6, "mean_states_per_eV_per_atom_in_ranges_from_the_fermi_level": {"−1.5 to 0 eV": 1.05, "−0.3 to 0 eV": 0.56, "0 to 0.3 eV": 1.04, "0 to 1.5 eV": 1.09}, "shares_at_the_fermi_level_percent": {"Ti 3d": 82, "Bi 6p": 3, "the rest": 15}, "states_at_the_fermi_level_per_eV_per_atom_of_its_element": {"Ti 3d": 0.65, "Zn 3d": 0.01, "Bi 6s": 0.006, "Bi 6p": 0.13}}, "ground_state": {"method": "r²SCAN", "program": "our DFT code", "energy_above_hull_meV_per_atom": 57, "magnetic_order": "ferrimagnetic"}, "notes_on_the_results": {"notes": ["Within 1.5 eV of the Fermi level the density of states, per eV and atom and averaged over about 0.1 eV, is highest (1.59) at +0.45 eV. It stays above half of that from +0.08 to +0.93 eV. Within 1.5 eV of the Fermi level it is lowest (0.53) at −0.10 eV.", "The remaining notes are on the crystal's structure and ground state.", "DFT often gives a metal weak moments that the real one lacks, so this one's may not be real."]}, "run_times": {"this_property": ["Our DFT code, r²SCAN single point with density of states (8 atoms, 392 k-points, 2,366-point k-mesh for the density of states, spin-polarised): 27 s on 16 vCPUs (AMD EPYC)."]}}